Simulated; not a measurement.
{"formula": "PbSn3Br8", "space_group": "R-3m", "property": "Mössbauer parameters", "of": {"nucleus": "119Sn"}, "method": {"name": "r²SCAN+rVV10", "program": "dft", "known_error": "In our tests its isomer shifts missed 27 measured ones by 0.12 mm/s on average, and its splittings were typically a quarter off, and too large for tin(II)."}, "notes": ["The parameters are for atoms at rest. Velocities are for the γ ray of 23.87 keV. The splitting has the sign of eQVzz, for the excited level's tabulated quadrupole moment Q of −132 mb (Stone, IAEA, INDC(NDS)-0833, 2021).", "The isomer shift is against CaSnO₃ or SnO₂, from the density at the nucleus by a straight line that is fitted to the measured shifts of 27 sites. How well it ranks similar crystals hasn't been tested.", "Spin–orbit coupling is left out, which can move the gradients at and beside Pb and Sn. In our tests it moved some heavy elements' by next to nothing, and Bi's in Bi₂Se₃ by over half.", "The remaining notes are on the crystal's structure and ground state.", "Without spin–orbit coupling, the gap in r²SCAN+rVV10 of a halide of Tl or Pb is typically about 10% too narrow.", "With spin–orbit coupling a gap in r²SCAN+rVV10 is usually too narrow, so it needn't be nearer the real one than the gap without."], "structure": {"cell": {"a": 8.688, "c": 18.84}, "sites": [["Pb", "3a", 0, 0, 0], ["Sn", "9e", 0.5, 0, 0], ["Br", "6c", 0, 0, 0.2457], ["Br", "18h", 0.1645, 0.8355, 0.5786]], "relaxed_in": "r²SCAN+rVV10", "starting_structure": "a calculated one from the Alexandria database"}, "values": {"sites": {"Sn": {"isomer_shift_mm_per_s": 4.27, "quadrupole_splitting_mm_per_s": -0.18, "Vzz_1e21_V_per_m2": 2.12, "asymmetry": 0.03, "Vzz_axis": "at 60° to its shortest bond (to Br)"}}}, "ground_state": {"method": "r²SCAN+rVV10", "program": "dft", "energy_above_hull_meV_per_atom": 50, "magnetic_order": "none"}, "notes_on_the_results": {"notes": ["By Löwdin's projections, Sn's valence shell holds 1.98 s and 1.43 p electrons, of which the p orbital along the axis of Vzz holds 0.45 electrons, and the two across it 0.49 each on average. These counts move charge from anions to cations, so they compare only between sites with like neighbours, and to about 0.03 electron. In our tests an imbalance of under 0.2 electron followed the gradient poorly. In a few test crystals an s electron was worth about +3.6 mm/s of shift, and a p electron −0.4."]}, "run_times": {"this_property": ["r²SCAN+rVV10 single point with electric field gradients (12 atoms, 98 k-points): 30 s on 4 vCPUs (Intel Xeon).", "r²SCAN+rVV10 single point (12 atoms, 98 k-points): 37 s on 4 vCPUs (Intel Xeon).", "Together these used 4.5 vCPU-minutes."]}}